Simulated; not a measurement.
{"formula": "CaSnTeO6", "space_group": "P312", "property": "effective masses", "method": {"name": "r²SCAN without spin–orbit coupling or phonons, as the bare bands' conductivity masses, averaged over each edge's carriers at 300 K", "program": "The DFT code and BoltzTraP2 26.3.1", "known_error": "We have no test on bands as narrow as its holes', whose masses depend strongly on the functional, and whose real carriers often hop as small polarons, while in our tests the electrons' masses of 12 semiconductors were 8% off HSE06's."}, "notes": ["A carrier's mass is the harmonic mean over directions.", "The distance to the next band is the least at one k-point, among the states within 0.1 eV of the edge.", "Coordinates of k are in the reciprocal axes of the conventional cell.", "The remaining notes are on the crystal's structure and ground state.", "The gap in r²SCAN is typically 20 to 30% too narrow, by our tests."], "structure": {"cell": {"a": 5.282, "c": 5.007}, "sites": [["Ca", "1a", 0, 0, 0], ["Sn", "1d", "1/3", "2/3", 0.5], ["Te", "1f", "2/3", "1/3", 0.5], ["O", "6l", 0.3762, 0.0187, 0.7169]], "relaxed_in": "r²SCAN", "starting_structure": "a calculated one, made by putting other elements into a structure from the Materials Project or the Crystallography Open Database and relaxing it with the learned potential PET-OMat"}, "values": {"electron_mass_mₑ": 0.44, "electron_masses_by_direction_mₑ": {"in the ab plane": 0.4, "along c": 0.55}, "electron_density_of_states_mass_mₑ": 0.44, "effective_density_of_conduction_states_at_300_K_per_cm3": 7.3e+18, "conduction_bottom_at": "Γ", "distance_to_the_next_conduction_band_eV": 3.06, "hole_mass_mₑ": 5.5, "hole_masses_by_direction_mₑ": {"in the ab plane": 8.8, "along c": 3.1}, "hole_density_of_states_mass_mₑ": 7.9, "effective_density_of_valence_states_at_300_K_per_cm3": 5.6e+20, "valence_top_at": "near k = (0.66, −0.32, 0.24)", "distance_to_the_next_valence_band_eV": 0.12}, "ground_state": {"method": "r²SCAN", "program": "dft", "energy_above_hull_meV_per_atom": 0, "magnetic_order": "none"}, "run_times": {"this_property": ["r²SCAN single point with band energies, 3 runs (9 atoms, 96 k-points): from 9 s (bands at 1 k-point) to 20 s (bands at 94 k-points) on 4 vCPUs (AMD EPYC), summing to 45 s.", "r²SCAN single point with band energies, 3 runs (9 atoms, 96 k-points): from 11 s (bands at 282 k-points) to 14 s (bands at 320 k-points) on 16 vCPUs (AMD EPYC), summing to 36 s.", "BoltzTraP2, band interpolation and Boltzmann transport (9 atoms, 4 bands, 401 irreducible k-points): 8 s on 4 vCPUs (AMD EPYC).", "Together these used 13 vCPU-minutes."]}}